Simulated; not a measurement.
{"guest": "Rh", "face": "tetragonal MoSi₂(110)", "about": "Rh in place of Si, from the face inwards. That bears on whether it gathers at the face of a growing film of MoSi2, or is buried in it. The face was cut from the crystal with a = 3.22, c = 7.87 Å, with Mo and Si outermost.", "method": "Plane-wave PAW DFT in VASP 6.6.1, with its usual datasets at 450 eV. rev-vdW-DF2 made the structures, from the proposals of the learned potential PET-MAD. RPBE, BEEF-vdW and r²SCAN+rVV10 are single points on those, with all lengths scaled to each one's own lattice. The face is an ideal one, in a small cell with no other defect, and energies are electronic unless they say otherwise. The slab is Mo18Si36, 11.4 Å thick with its lowest 18 atoms held, in a cell of 0.54 nm² by 24.9 Å. Its k-mesh is 3×3 for structures and 5×5 for energies, which are extrapolated from a Gaussian smearing of 0.2 eV, and have a dipole correction. The slab's runs have no spin, and each state was tested for a magnet from one start in rev-vdW-DF2. Against rev-vdW-DF2's, lengths are +0.5% in RPBE, +0.0% in BEEF-vdW, -0.5% in r²SCAN+rVV10. The guest is counted from solid Rh, and the atom that it replaces from solid Si, which needn't be in equilibrium with this compound.", "search": "One Si atom was replaced in each of 3 of its planes. At each site, PET-MAD relaxed 32 starts up to 1.5 Å off the site, and DFT the lowest one or two that stayed within 2.4 Å of it and left the other atoms on theirs. Any structure in which whole planes of the film had slid was set aside, even if lower, since these values are for the unfaulted film. The guest may be lower between the atoms, on top of the face, or where a neighbour has filled the site, none of which is sought here, and nor is any barrier.", "known_errors": ["Our check against measurements, mostly quoted ones, had only lone atoms in pure metals, with no halogen and only two on a lattice site. It added the interstitials' zero-point energies. For the deepest H's energy against the enthalpy of solution in the bulk, in 14 cases (H), rev-vdW-DF2 was off by a mean 0.11 eV (24% of their mean size), and by 21% in the changes between them, which met our mark. The first figure is 42% in RPBE, 52% in BEEF-vdW and 23% in r²SCAN+rVV10. For the face's state against the deepest, beside the enthalpy of segregation, in 15 cases (C, S, Si and H), rev-vdW-DF2 was off by a mean 0.29 eV (23% of their mean size), and by 56% in the changes between them, which missed our mark. The first figure is 25% in RPBE, 25% in BEEF-vdW and 30% in r²SCAN+rVV10. Those on a lattice site were off by 0.70 eV (50%) and 0.75 eV (79%), against measurements that we had marked beforehand as weak.", "In random samples, the differences between a case's states and tops moved by a mean 0.01 eV (1% of their mean size) and at most 0.10 eV, in 174 cases, with two more k-points each way in rev-vdW-DF2. Lone atoms' formation energies then moved by a mean 0.01 eV (1% of their mean size) and at most 0.14 eV, in 171 cases. The Bader charges' grid wasn't tested.", "Our DFT code, a second code with its own datasets, differed on the energies between states and tops by a mean 0.02 eV (1% of their mean size) and at most 0.14 eV, in 122 cases, and in r²SCAN+rVV10 by a mean 0.02 eV (1% of their mean size) and at most 0.15 eV, in 122 cases. It didn't repeat the formation energies.", "On lattice sites, a larger slab moved those differences in rev-vdW-DF2 by a mean 0.11 eV (13% of their mean size) and at most 0.53 eV, in 18 cases, and the formation energies by a mean 0.09 eV (5% of their mean size) and at most 0.59 eV, in 20 cases.", "Between the atoms, a larger slab moved those differences in rev-vdW-DF2 by a mean 0.08 eV (4% of their mean size) and at most 0.37 eV, in 9 cases, and the formation energies by a mean 0.05 eV (4% of their mean size) and at most 0.20 eV, in 9 cases.", "With three times the starts, on the same potential, 1 of 119 states and 1 of 15 tops were new or over 0.05 eV lower."], "sites": [{"site_under_the_outermost_atoms_Å": 0.0, "the_guest_lies": "in the site", "formation_energy_eV": {"rev-vdW-DF2": -0.35, "RPBE": -0.44, "BEEF-vdW": -0.45, "r²SCAN+rVV10": -0.29, "range": "0.16 eV, 42% of their mean size", "signs": "agree"}, "energy_over_that_at_4.5_Å_eV": {"rev-vdW-DF2": -2.8, "RPBE": -2.86, "BEEF-vdW": -2.97, "r²SCAN+rVV10": -3.07, "range": "0.27 eV, 9% of their mean size", "signs": "agree"}, "in_rev-vdW-DF2": {"move_off_the_site_Å": 0.24, "height_over_the_clean_face's_outermost_atoms_Å": 0.24, "nearest_neighbours_Å": {"Si": [2.6, 2.66, 2.66, 2.77], "Mo": [2.6, 2.6, 2.62, 2.85]}, "bader_charge_e": -0.51, "largest_move_of_a_film_atom_Å": 0.06, "it_and_its_neighbours_Å": "Rh 0.00 0.00 0.24; Si 1.30 -2.25 0.01; Mo 2.58 0.01 -0.13; Mo -1.30 -2.22 -0.13; Mo -1.30 2.25 -0.09; Si 1.31 2.31 0.05; Si -2.65 0.02 0.05; Si -0.65 1.13 -2.21; Mo 0.65 -1.13 -2.30"}}, {"site_under_the_outermost_atoms_Å": 2.3, "the_guest_lies": "in the site", "formation_energy_eV": {"rev-vdW-DF2": 1.98, "RPBE": 1.95, "BEEF-vdW": 2.06, "r²SCAN+rVV10": 2.29, "range": "0.34 eV, 16% of their mean size", "signs": "agree"}, "energy_over_that_at_4.5_Å_eV": {"rev-vdW-DF2": -0.47, "RPBE": -0.46, "BEEF-vdW": -0.46, "r²SCAN+rVV10": -0.49, "range": "0.03 eV, 6% of their mean size", "signs": "agree"}, "in_rev-vdW-DF2": {"move_off_the_site_Å": 0.18, "height_over_the_clean_face's_outermost_atoms_Å": -2.17, "nearest_neighbours_Å": {"Si": [2.5, 2.51, 2.51, 2.62, 2.69], "Mo": [2.56, 2.59, 2.76, 2.76, 2.8]}, "bader_charge_e": -0.7, "largest_move_of_a_film_atom_Å": 0.1, "it_and_its_neighbours_Å": "Rh 0.00 0.00 -2.17; Si -0.59 1.03 0.04; Si -2.50 -0.11 -2.26; Si 1.35 2.11 -2.26; Mo 0.75 -1.30 -0.09; Mo -1.29 2.24 -2.31; Si -0.58 1.01 -4.51; Si 1.34 -2.33 -2.29; Mo -1.25 -2.45 -2.30; Mo 2.75 -0.14 -2.30; Mo 0.72 -1.25 -4.57"}}, {"site_under_the_outermost_atoms_Å": 4.5, "the_guest_lies": "in the site", "formation_energy_eV": {"rev-vdW-DF2": 2.46, "RPBE": 2.41, "BEEF-vdW": 2.52, "r²SCAN+rVV10": 2.78, "range": "0.37 eV, 15% of their mean size", "signs": "agree"}, "in_rev-vdW-DF2": {"move_off_the_site_Å": 0.14, "height_over_the_clean_face's_outermost_atoms_Å": -4.52, "nearest_neighbours_Å": {"Si": [2.49, 2.49, 2.53, 2.53, 2.64], "Mo": [2.62, 2.72, 2.75, 2.75, 2.75]}, "bader_charge_e": -0.73, "largest_move_of_a_film_atom_Å": 0.13, "it_and_its_neighbours_Å": "Rh 0.00 0.00 -4.52; Si -2.49 -0.09 -4.54; Si 1.32 2.11 -4.54; Si -0.60 1.03 -2.29; Si -0.59 1.03 -6.76; Mo -1.31 2.27 -4.55; Si 1.32 -2.29 -4.54; Mo 0.73 -1.27 -2.24; Mo 0.72 -1.25 -6.86; Mo -1.28 -2.44 -4.55; Mo 2.75 -0.11 -4.55"}}], "run_times": ["rev-vdW-DF2 single points on a crystal at several volumes in VASP, 3 runs (1 to 3 atoms): 361 to 444 s each on 16 vCPUs (AMD EPYC).", "RPBE single points on a crystal at several volumes in VASP, 3 runs (1 to 3 atoms): 23 to 72 s each on 16 vCPUs (AMD EPYC, Intel Xeon).", "BEEF-vdW single points on a crystal at several volumes in VASP, 3 runs (1 to 3 atoms): 242 to 454 s each on 16 vCPUs (AMD EPYC, Intel Xeon).", "r²SCAN+rVV10 single points on a crystal at several volumes in VASP, 3 runs (1 to 3 atoms): 82 to 568 s each on 16 vCPUs (AMD EPYC).", "a search with the learned potential PET-MAD, 4 runs (54 atoms): 29 to 54 s each on 16 vCPUs (AMD EPYC, Intel Xeon).", "rev-vdW-DF2 relaxation of a slab in VASP, with the learned potential PET-MAD choosing the steps, 5 runs (54 atoms): 353 to 646 s each on 16 vCPUs (AMD EPYC, Intel Xeon).", "rev-vdW-DF2 single point on a slab in VASP, with Bader's charges by critic2, 4 runs (54 atoms): 416 to 579 s each on 16 vCPUs (AMD EPYC).", "RPBE, BEEF-vdW and r²SCAN+rVV10 single points on a slab in VASP, 4 runs (54 atoms): 2,159 to 3,414 s each on 16 vCPUs (Intel Xeon).", "rev-vdW-DF2 test for spin in VASP, 4 runs (54 atoms): 1,134 to 7,431 s each on 16 vCPUs (AMD EPYC)."]}